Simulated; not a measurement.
{"formula": "Ba2CaWO6", "space_group": "Fm-3m", "property": "band gap under pressure", "method": {"name": "r²SCAN, from cells of slightly less and more volume with the shape and atoms relaxed, at 0 K", "program": "dft", "known_error": "In our tests of r²SCAN on nine mostly stiff crystals without moments, the gap's dE/d ln V was on average 1.0 eV from the measured one and its dE/dP 7 meV per GPa, though a soft crystal's error per GPa can be many times that."}, "notes": ["The slopes leave out spin–orbit coupling, which can change them.", "The remaining notes are on the crystal's structure and ground state.", "In a wide-gap oxide of Ti, V, Nb, Ta, Mo or W, the gap in r²SCAN is typically 0 to 15% below the measured edge of absorption, by our tests."], "values": {"gap_slope_with_pressure_meV_per_GPa": 13.0, "gap_slope_with_log_volume_eV": -1.62, "least_direct_gap_slope_with_log_volume_eV": -1.67, "hydrostatic_bulk_modulus_GPa": 125}, "structure": {"cell": {"a": 8.405}, "sites": [["Ba", "8c", 0.25, 0.25, 0.25], ["Ca", "4a", 0, 0, 0], ["W", "4b", 0.5, 0.5, 0.5], ["O", "24e", 0.2711, 0, 0]], "relaxed_in": "r²SCAN", "starting_structure": "a calculated one from the Materials Project"}, "ground_state": {"method": "r²SCAN", "program": "dft", "energy_above_hull_meV_per_atom": 0, "band_gap_eV": 3.27, "band_gap_with_spin_orbit_eV": 3.25, "magnetic_order": "none"}, "notes_on_the_results": {"notes": ["With 2% less and more volume (steps of 0.02 in ln V), and the shape and atoms relaxed, the pressure changes by +2.62 and −2.37 GPa, which is a bulk modulus of 125 GPa.", "The r²SCAN gap changes by +33 meV when squeezed and by −32 meV when stretched, so dE/d ln V is −1.62 eV and dE/dP is 13.0 meV per GPa.", "The least direct gap changes by +34 meV when squeezed and by −33 meV when stretched, so its dE/d ln V is −1.67 eV and its dE/dP is 13.4 meV per GPa."]}, "run_times": {"this_property": ["r²SCAN relaxation in a fixed cell, 3 runs (10 atoms, 7×7×7 k-mesh): from 8 s (1 step) to 14 s (3 steps) on 4 vCPUs (AMD EPYC), summing to 34 s.", "r²SCAN single point with band energies, 3 runs (10 atoms, 4×4×4 k-mesh, bands at 23 k-points): 6 to 7 s each on 4 vCPUs (AMD EPYC), summing to 19 s.", "Together these used 3.5 vCPU-minutes."]}}